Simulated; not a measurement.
{"formula": "Sc2GaGe", "space_group": "P2_1/m", "property": "orbital make-up of the electronic states", "method": {"name": "r²SCAN, with Löwdin's projections of the states", "program": "our DFT code", "known_error": "In our tests on 61 crystals, our DFT code and VASP agreed within 0.05 eV on a centre and 1 point on a share nine times in ten, but another choice of orbitals often changes a share by 10 to 60% of itself, and typically moves a centre by 0.1 eV, or by 0.3 for an early metal's d and 0.7 for a metal's p."}, "notes": ["Our DFT code projects the states on free atoms' orbitals, made orthogonal by Löwdin's method, and our own script averages over energy, so counts and shares are approximate.", "A shell's centre is the mean energy of the middle 80% of its filled states, over all its element's atoms, and its marks are the means around their 10% and 90% points. Its count includes its share of the bonds, so a formally empty shell has one too.", "Energies are from the Fermi level, and states are counted down to −17 eV. A shell may have gaps between its marks, so its centre is a mean and needn't be a level. Weight in a distant band can pull a mark far out, and the centre too.", "Densities of states are of both spins, and are converged to about 5%, except beside narrow peaks and in dips. Those at the Fermi level are averaged over about 0.1 eV, so beside a steep edge they take in its tail.", "The rest of the states lies in shells that aren't named, such as most elements' outer s, or in no orbital, as between the atoms. Most metals' empty p shells aren't projected on, so their neighbours' counts and shares take in part of that weight.", "The d shell of Sc is wide enough to take in part of the neighbours' states, so its weight in the filled states and at the Fermi level can be too high."], "structure": {"cell": {"a": 5.44, "b": 3.797, "c": 7.906, "beta": 107.73}, "sites": [["Sc", "2e", 0.2021, 0.25, 0.4285], ["Sc", "2e", 0.7091, 0.25, 0.9333], ["Ga", "2e", 0.6215, 0.25, 0.2929], ["Ge", "2e", 0.1267, 0.25, 0.7927]], "relaxed_in": "r²SCAN", "starting_structure": "a calculated one from the Alexandria database"}, "values": {"filled_shells": {"Sc 3d": {"electrons_per_atom": 1.8, "centre_eV": -1.58, "lower_mark_eV": -5.5, "upper_mark_eV": -0.2}, "Ga 4s": {"electrons_per_atom": 1.2, "centre_eV": -6.44, "lower_mark_eV": -10.0, "upper_mark_eV": -2.6}, "Ga 4p": {"electrons_per_atom": 2.5, "centre_eV": -2.48, "lower_mark_eV": -7.4, "upper_mark_eV": -0.7}, "Ge 4s": {"electrons_per_atom": 1.3, "centre_eV": -8.8, "lower_mark_eV": -10.4, "upper_mark_eV": -4.9}, "Ge 4p": {"electrons_per_atom": 3.2, "centre_eV": -2.82, "lower_mark_eV": -6.0, "upper_mark_eV": -1.2}}, "states_at_the_fermi_level_per_eV_per_atom": 0.62, "mean_states_per_eV_per_atom_in_ranges_from_the_fermi_level": {"−1.5 to 0 eV": 0.59, "−0.3 to 0 eV": 0.69, "0 to 0.3 eV": 0.55, "0 to 1.5 eV": 0.53}, "shares_at_the_fermi_level_percent": {"Sc 3d": 76, "Ga 4p": 11, "Ge 4p": 7, "the rest": 5}, "states_at_the_fermi_level_per_eV_per_atom_of_its_element": {"Sc 3d": 0.95, "Ga 4s": 0.009, "Ga 4p": 0.27, "Ge 4s": 0.009, "Ge 4p": 0.17}}, "ground_state": {"method": "r²SCAN", "program": "our DFT code", "energy_above_hull_meV_per_atom": 3, "magnetic_order": "none"}, "notes_on_the_results": {"notes": ["Within 1.5 eV of the Fermi level the density of states, per eV and atom and averaged over about 0.1 eV, is highest (0.89) at −1.20 eV. It stays above half of that from −2.88 to −0.88 eV, which reaches beyond those 1.5 eV. Within 1.5 eV of the Fermi level it is lowest (0.32) at −0.70 eV."]}, "run_times": {"this_property": ["Our DFT code, r²SCAN single point with density of states (8 atoms, 315 k-points, 1,989-point k-mesh for the density of states): 27 s on 16 vCPUs (AMD EPYC)."]}}